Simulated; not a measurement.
{"formula": "Li2CoGeS4", "space_group": "Pc", "property": "magnetic ground state among collinear orders", "method": {"name": "r²SCAN", "program": "dft", "known_error": "On insulators without a U in our tests, it told rightly whether a magnet has a net moment or is an antiferromagnet in 124 of 135, missed measured ordered moments by 0.4 μB on average, and gave an order to 9 of 22 that really have none. Its competing phases and elements may have used one too. Put on one zero, their energies agreed within 0.13 meV per atom in nine of ten, but about one magnetic run in fifty ended in another state."}, "notes": ["The moments are spins alone, and a site's is that within a sphere whose radius is about 0.4 of its atom's shortest bond.", "A label such as S1 counts that element's sites, in the structure's order."], "caution": "Some of these results are doubtful; see the notes after them.", "values": {"magnetic_order": "antiferromagnetic", "kind_of_order_is_decided_in_this_method": true, "net_moment_μB_per_formula_unit": 0.0, "site_moments_μB": {"Co": [2.35, -2.35], "S1": [0.05, -0.05], "S2": [0.05, -0.05], "S3": [0.06, -0.06], "S4": [0.05, -0.05]}, "list_of_orders": [{"order": "the ground state's order (spins opposed in half of the Co–Co pairs at 5.51 Å, all at 6.21 Å and 1/3 at 6.53 Å)", "energy_meV_per_magnetic_atom": -2.0}, {"order": "spins opposed in half of the Co–Co pairs at 5.51 Å, all at 6.21 Å and 2/3 at 6.53 Å", "energy_meV_per_magnetic_atom": -1.8}, {"order": "spins opposed in all of the Co–Co pairs at 5.51 Å, none at 6.21 Å and 1/3 at 6.53 Å", "energy_meV_per_magnetic_atom": -1.7}, {"order": "spins opposed in half of the Co–Co pairs at 5.51 Å, none at 6.21 Å and 1/3 at 6.53 Å", "energy_meV_per_magnetic_atom": -1.6}, {"order": "parallel spins", "energy_meV_per_magnetic_atom": 0}]}, "structure": {"cell": {"a": 6.215, "b": 6.517, "c": 9.993, "beta": 128.37}, "sites": [["Li", "2a", 0, 0.1587, 0], ["Li", "2a", 0.2518, 0.331, 0.7559], ["Co", "2a", 0.7422, 0.3227, 0.2477], ["Ge", "2a", 0.494, 0.1767, 0.5021], ["S", "2a", 0.1271, 0.1913, 0.4937], ["S", "2a", 0.3919, 0.3198, 0.2673], ["S", "2a", 0.6178, 0.1478, 0.0121], ["S", "2a", 0.8394, 0.3428, 0.7341]], "relaxed_in": "r²SCAN", "starting_structure": "a calculated one from the Materials Cloud three-dimensional crystals database, as copied in the data set Massive Atomic Diversity"}, "ground_state": {"method": "r²SCAN", "program": "dft", "energy_above_hull_meV_per_atom": 0}, "notes_on_the_results": {"notes": ["By their coarse meshes of k-points, the list's energies can be several meV off.", "Spins are opposed in half of the Co–Co pairs at 5.51 Å and in all at 6.21 Å. The spins form alternating (100) layers, 4.9 Å apart.", "This is the lowest state found from 13 collinear starts. The list's distances and energies, per Co, are from rougher runs with fewer k-points, on the structure relaxed from parallel spins. With the full k-points, and relaxed only where that promised a gain, this state lies 1.9 meV per Co below parallel spins. Relaxing this order promised next to no gain, so its structure is the one to which the parallel start relaxed. The list leaves out further states, from −1.6 up.", "Without a U, the gap in r²SCAN of a compound with moments on an open d shell can be several times too narrow."]}}